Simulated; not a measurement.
{"formula": "CaGa2I8", "space_group": "C2/m", "property": "relaxed structure and formation energy", "method": {"name": "r²SCAN+rVV10", "program": "our DFT code", "known_error": "On crystals of molecules or chains in our tests, it missed measured formation enthalpies by 0.07 eV per atom and volumes by 3% on average. Its competing phases and elements may have used any of our builds. Put on one zero, their energies agreed within 0.13 meV per atom in nine of ten, but about one magnetic run in fifty ended in another state."}, "notes": ["A learned potential took the relaxation's first steps, and DFT finished it. No distortion of lower symmetry was looked for, except any that an order of spins or orbitals brings, so the crystal may be unstable against one.", "The values with spin–orbit coupling rest on a further run, with no atom moved. All the others leave it out. In our tests on six compounds, our DFT code and VASP differed by 0.01 eV per atom on average in the coupling's effect on the formation energy.", "The hull is built from a list of measured and predicted phases of these elements, in the same method. Most of those were relaxed by a learned potential and then loosely by DFT, which in a few left the potential's cell as it was.", "A label such as I1 counts that element's sites, in the structure's order.", "The formation energy is relative to fcc Ca, α-Ga and solid I₂.", "Our list of phases has no other structure of this formula, so none was compared.", "The gap of a halide in r²SCAN+rVV10 is typically 25 to 35% too narrow, by our tests.", "With spin–orbit coupling a gap in r²SCAN+rVV10 is usually too narrow, so it needn't be nearer the real one than the gap without."], "caution": "Some of these results are doubtful; see the notes after them.", "structure": {"cell": {"a": 13.58, "b": 10.096, "c": 6.968, "beta": 97.17}, "sites": [["Ca", "2a", 0, 0, 0], ["Ga", "4i", 0.1998, 0, 0.6535], ["I", "4i", 0.1971, 0, 0.2828], ["I", "4i", 0.3803, 0, 0.7932], ["I", "8j", 0.1041, 0.2041, 0.7575]], "relaxed_in": "r²SCAN+rVV10", "before_relaxation": {"source": "a calculated one from the Open Quantum Materials Database", "space_group": "C2/m", "cell": {"a": 13.794, "b": 11.55, "c": 7.14, "beta": 97.69}, "sites": [["Ca", "2a", 0, 0, 0], ["Ga", "4i", 0.2009, 0, 0.6593], ["I", "4i", 0.1987, 0, 0.2932], ["I", "4i", 0.3786, 0, 0.8079], ["I", "8j", 0.1059, 0.1802, 0.7656]]}}, "values": {"formation_energy_eV_per_atom": -0.89, "energy_above_hull_meV_per_atom": 9, "cohesive_energy_eV_per_atom": 2.7, "band_gap_eV": 2.54, "gap_is_direct": false, "least_direct_gap_eV": 2.57, "density_g_per_cm3": 4.19, "volume_Å3_per_atom": 43.08, "magnetic_order": "none", "formation_energy_with_spin_orbit_eV_per_atom": -0.876, "band_gap_with_spin_orbit_eV": 2.27, "least_direct_gap_with_spin_orbit_eV": 2.35, "dimensions_of_bonding": 1, "is_polar": false, "nearest_neighbours_Å": {"Ga–I": 2.52, "Ca–I": 3.11}, "neighbours": {"Ca": "6 I (4 at 3.11 and 2 at 3.12 Å) [CaI₆ octahedron, angles 83 to 97°]", "Ga": "4 I (1 at 2.52, 1 at 2.58 and 2 at 2.59 Å) [GaI₄ tetrahedron, angles 106 to 113°]", "I1": "1 Ga at 2.58 Å and 1 Ca at 3.12 Å", "I2": "1 Ga at 2.52 Å", "I3": "1 Ga at 2.59 Å and 1 Ca at 3.11 Å"}, "shortest_distances_of_other_pairs_Å": {"Ca–Ga": 3.85}, "lowest_mixture_of_other_formulas": [{"formula": "GaI3", "space_group": "P2_1/c", "share_of_atoms": 0.727, "formation_energy_eV_per_atom": -0.543, "structure_is_from": "the Materials Project"}, {"formula": "CaI2", "space_group": "P-3m1", "share_of_atoms": 0.273, "formation_energy_eV_per_atom": -1.849, "structure_is_from": "the Materials Project"}], "energy_above_that_mixture_meV_per_atom": 9}, "notes_on_the_results": {"notes": ["In a separate calculation of its elastic constants at 0 K, a strain lowered the structure's energy, so it came out mechanically unstable. These values are for it undistorted.", "Through its 6 I, Ca shares edges with 2 Ga, and corners with 2 Ga. Through its 4 I, Ga shares an edge with 1 Ca, and a corner with 1 Ca.", "The strongest bonds, judged by their lengths, form chains, and the shortest contact between those is I–I at 4.06 Å.", "No moments survive from a start with parallel spins.", "The band gap is indirect, from a point near k = (0.09, 0, −0.31) to the zone-boundary point k = (0, 0, 0.5). At their nearest, the two edges' k-points lie 0.18 Å⁻¹ apart. The least direct gap lies at the zone-boundary point k = (0, 0, 0.5). Here k is in the reciprocal axes of the conventional cell."]}, "run_times": {"relaxation_and_ground_state": ["The learned potential PET-MAD, first guess at the structure, which DFT may not use (11 atoms): 11 s on 4 vCPUs (Intel Xeon).", "Our DFT code, r²SCAN+rVV10 single point, 2 runs (11 atoms): 16 s (18 k-points) and 33 s (24 k-points, spin-polarised) on 4 vCPUs (Intel Xeon).", "Our DFT code, r²SCAN+rVV10 relaxation, 3 runs (11 atoms): from 8 s (24 k-points, 2 steps) to 22 s (24 k-points, 8 steps) on 16 vCPUs (Intel Xeon), summing to 43 s.", "Our DFT code, r²SCAN+rVV10 single point with band energies, 2 runs (11 atoms, 24 k-points): 12 s (bands at 34 k-points) and 24 s (bands at 65 k-points) on 16 vCPUs (Intel Xeon).", "Our DFT code, r²SCAN+rVV10+SOC single point with band energies, 2 runs (11 atoms, 18 k-points): 16 s (with a search for the band edges over many further k-points) and 23 s (bands at 10 k-points) on 16 vCPUs (Intel Xeon).", "Together these used 35 vCPU-minutes."]}}